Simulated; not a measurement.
{"step": "Al(CH3CH(CH2)CH3)Cl* → AlCl* + CH3CH(CH2)CH3*", "abbreviations": {"CH3CH(CH2)CH3": "isobutyl, C4H9"}, "face": "NiAl(110)", "about": "Part of a network of reactions for the thermal atomic layer deposition of NiAl on itself. The slab was cut from the crystal at rev-vdW-DF2's lattice (a = 2.881 Å), and is 6.2 Å thick, with its lowest 50% of atoms held and Al and Ni outermost. In rev-vdW-DF2 it had the lowest surface energy of 8 endings of 5 low-index faces that aren't polar, each in its smallest cell, at chemical potentials midway between those of the film's equilibria with its two neighbouring solids. In rev-vdW-DF2's tests of this slab with Cl, CO and an adatom, a finer k-mesh than the energies' moved an energy of adsorption by up to 0.02 eV (1.2%), a wider cell (where the site was the same) by 0.01 eV (1.1%), and more held layers by 0.04 eV (2.9%), where the percentages are of those energies' mean size.", "method": "Plane-wave PAW DFT in our DFT code. rev-vdW-DF2 made the structures and vibrations, from starts that learned potentials proposed, and r²SCAN+rVV10, optB88-vdW and RPBE are single points on those structures. optB88-vdW is close kin to rev-vdW-DF2, so their agreement shows little, and RPBE has no dispersion, so it binds large fragments too weakly. A star marks what is adsorbed. Each fragment is alone in its cell on a clean face, where a film that grows is crowded and rough. Energies are electronic, with no zero-point energy unless they say so. The slab is Al32Ni32, with its lowest 32 atoms held, in a cell of 0.94 nm² by 25 Å, with a dipole correction. Its k-mesh is 2×2 shifted for structures and 3×3 for energies, which are extrapolated from a Gaussian smearing of 0.2 eV. Each energy had a search for lower electronic states. rev-vdW-DF2's also tested for a magnet, and the other methods have spin only where it found one. Wavenumbers are with the slab held still, so by the reduced mass the stretch of a bond to one of its atoms is too low, by up to about half where that atom is much the lighter. Reactants and products are each at their lowest found, and apart, from runs that aren't among those timed here. Atoms count as bonded within 1.22 times the sum of their covalent radii plus 0.1 Å, and hollows of different stacking aren't told apart.", "search": "The learned potential PET-MAD began 18 scans and 40 guesses with the bonds half made, and refined the lowest, which it also tried at 24 other places. Another learned potential climbed from 32 copies of the lowest tops. DFT tried 3 of the lowest paths, and a lower one may exist. Moves between sites and conformers are taken to be faster than the step. One calculator jumped between all these structures, which is the likely cause of any warning on its trajectory's energy.", "known_errors": ["Against 15 barriers of small molecules on Ru, Rh, Ir and NiAl, derived from measurements (three are those of functionals that match molecular beams, one of them RPBE), the mean absolute error was 0.41 eV (46% of the mean size) in rev-vdW-DF2, 0.50 (55%) in r²SCAN+rVV10, 0.35 (39%) in optB88-vdW and 0.16 (18%) in RPBE. On average rev-vdW-DF2 put the 7 from the gas 0.56 eV (77%) too low, the 5 splittings on the surface 0.29 eV (31%) too low and the 3 recombinations 0.28 eV (22%) too high. In rev-vdW-DF2, 29 differences between them of over 0.2 eV (0.87 on average) were 58% off, and 86% had the right sign. So rev-vdW-DF2 missed our pass mark (0.2 eV and 25%, with differences under 50% off and 85% right in sign). RPBE met it. Trends between faces are barely tested. No measured case had a halogen, a precursor or a large ligand, or was on Mo or a silicide.", "In all 26 whole reactions that were checked against tabulated enthalpies (of metal halides, carbonyls and RuO₄), all four methods put the way from the gaseous precursor to the film too far uphill, by a mean 1.6 to 1.9 eV a molecule (47% to 57% of the mean size). Their spread doesn't show this error, and how it's shared among the steps is unknown.", "A random 162 steps were searched again on PET-MAD alone, about three times as hard and from another seed. In rev-vdW-DF2 its top was over 0.1 eV lower (about 14% of a typical barrier) in 24, and that much higher in 11. Only 10 of the lower ones were converged saddles that lead to the products, and those were at most 0.5 eV lower.", "As a test of the program alone, VASP made r²SCAN+rVV10 single points on the same structures for 1099 steps of smaller fragments without spin. Its barriers differed from our DFT code's by a mean 0.004 eV (0.6% of their mean size), and by at most 0.03."], "outcome": "The top is a saddle that was converged on DFT's forces, with a negative curvature along its mode. DFT relaxations from its two sides gave the structures before and after it. Those could stop at 0.05 eV/Å, so either may be a shelf and no true minimum.", "top_above_the_reactants_eV": {"rev-vdW-DF2": 0.72, "r²SCAN+rVV10": 0.65, "optB88-vdW": 0.75, "RPBE": 0.96, "range": "0.31 eV, 40% of their mean size (0.10 eV without RPBE)"}, "reaction_energy_eV": {"rev-vdW-DF2": 0.6, "r²SCAN+rVV10": 0.51, "optB88-vdW": 0.66, "RPBE": 0.66, "range": "0.15 eV, 25% of their mean size (0.15 eV without RPBE)", "signs": "agree"}, "rates": {"about": "By transition-state theory, at kT/h over the highest in free energy of the top and the two sides, with no tunnelling, diffusion or count of equivalent paths. Where two fragments meet, a constant is per site, and is to be multiplied by both coverages. The adsorbate's atoms vibrate harmonically on a rigid slab, with imaginary modes and those under 50 cm⁻¹ raised to that, which understates the entropy of what is loosely bound.", "°C": [200, 300, 400], "forward": {"rev-vdW-DF2_zero_point_change_to_the_top_eV": -0.05, "rev-vdW-DF2_prefactor_over_the_top_at_300_°C_per_s": "1.1e+12", "log10_rate_constant_per_s": {"rev-vdW-DF2": [4.9, 6.2, 7.1], "r²SCAN+rVV10": [5.7, 6.8, 7.6], "optB88-vdW": [4.5, 5.8, 6.8], "RPBE": [2.4, 4.1, 5.3], "range": [3.3, 2.7, 2.3], "range_without_RPBE": [1.2, 1.0, 0.8]}}, "backward": {"rev-vdW-DF2_zero_point_change_to_the_top_eV": -0.02, "rev-vdW-DF2_prefactor_over_the_top_at_300_°C_per_s": "1.1e+12", "log10_rate_constant_per_s": {"rev-vdW-DF2": [11.0, 11.2, 11.3], "r²SCAN+rVV10": [10.8, 11.0, 11.2], "optB88-vdW": [11.2, 11.4, 11.5], "RPBE": [9.0, 9.6, 9.9], "range": [2.2, 1.8, 1.6], "range_without_RPBE": [0.4, 0.4, 0.3]}}}, "in_rev-vdW-DF2": {"apart": {"Al(CH3CH(CH2)CH3)Cl*": "Al to 2 Al and 2 Ni; Cl to 1 Al", "AlCl*": "Al to 2 Al and 2 Ni", "CH3CH(CH2)CH3*": "C to 1 Al and 1 Ni"}, "along_the_path": {"before": {"eV_against_the_top_on_the_structures_mesh": -0.72, "parting_Al1–C2_Å": 1.98, "bonded": "Al to 2 Al and 2 Ni; Cl to 1 Al"}, "top": {"eV_against_the_top_on_the_structures_mesh": 0.0, "parting_Al1–C2_Å": 3.08, "bonded": "Al to 2 Al and 2 Ni; C to 1 Al"}, "after": {"eV_against_the_top_on_the_structures_mesh": -0.01, "parting_Al1–C2_Å": 3.33, "bonded": "Al to 2 Al and 2 Ni; C to 1 Al"}}, "at_the_top": {"bonds_to_the_slab_Å": {"Al1–Ni(s)": [2.34, 2.36], "Al1–Al(s)": [2.74, 2.75], "C2–Al(s)": [2.1]}, "own_bonds_Å": {"C2–C5": 1.54, "C5–C7": 1.53, "C5–C11": 1.52, "Al1–Cl15": 2.11}, "bader_charge_e": 0.03, "bader_charges_e": {"Al1": 1.5, "C2": -0.63, "C5": 0.07, "C7": 0.02, "C11": 0.02, "Cl15": -0.8}, "work_function_eV": {"clean": 4.89, "with_it": 4.78}, "d_band_centre_of_the_bonded_atoms_when_clean_eV": -1.53, "largest_move_of_a_slab_atom_Å": 0.17, "wavenumbers_cm-1": "43i 46 51 67 79 103 142 154 160 191 228 243 291 361 396 502 543 560 801 886 915 937 982 1044 1134 1146 1162 1268 1282 1343 1346 1365 1422 1429 1441 1445 2589 2666 2891 2909 2919 2975 2980 2993 3005", "structure_Å": "Al1 0.00 0.00 1.74; C2 -2.30 2.03 2.03; H3 -1.44 2.06 2.73; H4 -2.45 3.13 1.83; C5 -3.56 1.51 2.73; H6 -4.33 1.32 1.94; C7 -4.15 2.57 3.67; H8 -4.39 3.50 3.13; H9 -5.07 2.21 4.15; H10 -3.42 2.82 4.47; C11 -3.34 0.19 3.46; H12 -4.28 -0.19 3.88; H13 -2.93 -0.59 2.79; H14 -2.62 0.32 4.28; Cl15 0.35 -0.07 3.83; Al(s) -1.87 1.20 0.14; Al(s) 1.64 -1.26 -0.07; Ni(s) 0.74 1.13 -0.17; Ni(s) -0.90 -1.16 -0.11"}}, "run_times": ["a search for a fragment's poses with the learned potential PET-MAD (79 atoms): 780 s on 16 vCPUs (AMD EPYC).", "a search for a step's saddles with the learned potential PET-MAD (79 atoms): 958 s on 16 vCPUs (AMD EPYC).", "rev-vdW-DF2 search for a saddle and its ends in our DFT code, with the learned potential PET-MAD choosing the steps, 2 runs (79 atoms): 327 to 1,343 s each on 16 vCPUs (Intel Xeon).", "rev-vdW-DF2 relaxation of a slab in our DFT code (64 atoms): 23 s on 16 vCPUs (AMD EPYC).", "rev-vdW-DF2 single point on a slab in our DFT code, with a search for lower electronic states, 3 runs (64 to 79 atoms): 12 to 216 s each on 16 vCPUs (AMD EPYC, Intel Xeon).", "r²SCAN+rVV10 single point on a slab in our DFT code, with a search for lower electronic states, 2 runs (64 to 79 atoms): 68 to 314 s each on 16 vCPUs (AMD EPYC, Intel Xeon).", "optB88-vdW single point on a slab in our DFT code, with a search for lower electronic states, 2 runs (64 to 79 atoms): 25 to 35 s each on 16 vCPUs (AMD EPYC).", "RPBE single point on a slab in our DFT code, with a search for lower electronic states, 2 runs (64 to 79 atoms): 17 to 39 s each on 16 vCPUs (AMD EPYC, Intel Xeon).", "searches for saddles and their ends with a learned potential, and not DFT (79 atoms): 20 s on one shared H100.", "rev-vdW-DF2 force constants of an adsorbate by finite differences in our DFT code, 3 runs (79 atoms): 265 to 371 s each on 16 vCPUs (AMD EPYC)."]}